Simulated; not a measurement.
{"formula": "NbCoIr", "space_group": "P6_3/mmc", "property": "electric field gradients and quadrupole couplings", "method": {"name": "r²SCAN", "program": "dft", "known_error": "These runs use the DFT code's usual PAW data, as the ground state did."}, "notes": ["The gradients are for atoms at rest. Vzz is the tensor's principal value of largest size. A coupling is the size of eQVzz/h, for the isotope's tabulated quadrupole moment Q (Stone, IAEA, INDC(NDS)-0833, 2021).", "Spin–orbit coupling is left out, which can move the gradients at and beside Ir. In our tests it moved some heavy elements' by next to nothing, and Bi's in Bi₂Se₃ by over half.", "The gradients are those of the magnetic state, whose order, uneven filling of the orbitals or slight distortion can give a site a gradient or an asymmetry that the structure's symmetry forbids. Where it makes a site's atoms differ, the largest is given. An NQR line leaves out the hyperfine field of that order, which would split it.", "The remaining notes are on the crystal's structure and ground state.", "r²SCAN puts the magnetic metals Cr, Fe and Co too low in energy beside many of their compounds, so one that has been made can seem unstable, most of all where that element is among its competing phases.", "r²SCAN can give a metal moments that are too large, or that the real one lacks, and can choose the wrong order."], "caution": "Some of these results are doubtful; see the notes after them.", "values": {"sites": {"Nb": {"Vzz_1e21_V_per_m2": 4.74, "asymmetry": 0.0, "isotope": "93Nb", "quadrupole_coupling_size_MHz": 36.6, "highest_NQR_line_MHz": 6.11}, "Co": {"Vzz_1e21_V_per_m2": 6.31, "asymmetry": 0.0, "isotope": "59Co", "quadrupole_coupling_size_MHz": 64.1, "highest_NQR_line_MHz": 13.7}, "Ir": {"Vzz_1e21_V_per_m2": -13.4, "asymmetry": 0.0, "Vzz_axis": "along c (towards a neighbouring Ir)", "isotope": "191Ir", "quadrupole_coupling_size_MHz": 264, "highest_NQR_line_MHz": 132}}}, "structure": {"cell": {"a": 4.245, "c": 5.36}, "sites": [["Nb", "2c", "1/3", "2/3", 0.25], ["Co", "2d", "1/3", "2/3", 0.75], ["Ir", "2a", 0, 0, 0]], "relaxed_in": "r²SCAN", "starting_structure": "a calculated one from the Open Quantum Materials Database"}, "ground_state": {"method": "r²SCAN", "program": "dft", "energy_above_hull_meV_per_atom": 21, "magnetic_order": "antiferromagnetic"}, "notes_on_the_results": {"notes": ["By Löwdin's projections in the DFT code, Ir's d orbitals hold 7.92 electrons, and dxy + dx²−y² − (dxz + dyz)/2 − dz² is +0.01, with z along the axis of Vzz. These counts move charge from anions to cations, so they compare only between sites with like neighbours, and to about 0.03 electron. A positive imbalance makes Vzz more positive, but uneven p orbitals, which aren't counted, often outweigh it.", "The gradient at Ir is less sure than the known error says.", "At Nb and Co, a coarser mesh of k-points may change the gradient by up to a quarter, or by 0.04 × 10²¹ V/m² where it is small."]}, "run_times": {"this_property": ["r²SCAN single point with electric field gradients (6 atoms, 5,415 k-points, spin-polarised): 2.2 min on 4 vCPUs (Intel Xeon).", "r²SCAN single point with electric field gradients on a coarser k-mesh as a check (6 atoms, 2,700 k-points, spin-polarised): 2.1 min on 4 vCPUs (Intel Xeon).", "r²SCAN single point (6 atoms, 1,296 k-points, spin-polarised): 98 s on 4 vCPUs (AMD EPYC).", "Together these used 24 vCPU-minutes."]}}